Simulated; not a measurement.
{"formula": "Pr4Pd10In21", "space_group": "C2/m", "property": "relaxed structure and formation energy", "method": {"name": "r²SCAN", "program": "our DFT code", "known_error": "On compounds of trivalent lanthanides with 4f in the core in our tests, it missed measured volumes by 1.5% and five formation enthalpies by 0.1 eV per atom on average. Its competing phases and elements may have used any of our builds. Put on one zero, their energies agreed within 0.13 meV per atom in nine of ten, but about one magnetic run in fifty ended in another state."}, "notes": ["A learned potential took the relaxation's first steps, and DFT finished it. No distortion of lower symmetry was looked for, except any that an order of spins or orbitals brings, so the crystal may be unstable against one.", "The hull is built from a list of measured and predicted phases of these elements, in the same method. Most of those were relaxed by a learned potential and then loosely by DFT, which in a few left the potential's cell as it was.", "The states at the Fermi level are averaged over about 0.1 eV.", "A label such as Pr1 counts that element's sites, in the structure's order.", "The formation energy is relative to double hcp Pr, fcc Pd (ferromagnetic in r²SCAN, unlike the real metal; the moments lower that metal by about 10 meV per Pd atom) and tetragonal In.", "Our list of phases has no other structure of this formula, so none was compared.", "Pr is calculated as trivalent, with its 4f electrons held in the core, so their moment and levels are left out. Its PAW file is pslibrary's, regenerated with an added f projector that was set by agreement with VASP.", "Holding 4f in the core leaves false steps in formation energy from one lanthanide to the next. The energy above the hull mostly cancels these steps. A frozen 4f shell overstates the lanthanides' contraction."], "values": {"formation_energy_eV_per_atom": -0.639, "energy_above_hull_meV_per_atom": 0, "band_gap_eV": 0.0, "states_at_fermi_level_per_eV_per_atom": 0.31, "unenhanced_sommerfeld_coefficient_mJ_per_K2_per_mol_of_atoms": 0.74, "density_g_per_cm3": 8.91, "volume_Å3_per_atom": 21.51, "magnetic_order_without_4f_moments": "none", "dimensions_of_bonding": 3, "is_polar": false, "nearest_neighbours_Å": {"Pd–In": 2.66, "Pr–In": 3.2}, "neighbours": {"Pr1 and Pr2": "11 In at 3.20 to 3.88 Å and 4 Pd at 3.34 to 3.50 Å", "Pd1 and Pd2": "7 In at 2.70 to 2.89 Å, 1 Pd at 3.15 Å and 2 Pr at 3.34 to 3.42 Å", "Pd3": "7 In at 2.66 to 2.84 Å and 2 Pr at 3.45 Å", "Pd4": "8 In at 2.75 to 3.15 Å and 2 Pr at 3.50 Å", "Pd5": "9 In at 2.80 to 2.89 Å", "In1": "4 Pd at 2.81 Å and 8 In (2 at 2.95, 2 at 3.00 and 4 at 3.24 Å)", "In2 and In4": "3 Pd at 2.75 to 2.89 Å, 7 In at 2.95 to 3.49 Å and 2 Pr at 3.20 to 3.21 Å", "In3": "4 Pd (1 at 2.70, 2 at 2.75 and 1 at 2.76 Å), 5 In (2 at 3.11, 1 at 3.13 and 2 at 3.20 Å) and 1 Pr at 3.35 Å", "In5 and In8": "4 Pd at 2.78 to 2.92 Å, 5 In at 3.13 to 3.28 Å and 3 Pr at 3.32 to 3.53 Å", "In6 and In7": "3 Pd at 2.76 to 2.81 Å, 6 In at 3.06 to 3.54 Å and 3 Pr at 3.27 to 3.43 Å", "In9": "3 Pd (1 at 2.66, 1 at 2.82 and 1 at 2.86 Å), 10 In at 3.24 to 3.54 Å and 2 Pr at 3.88 Å", "In10": "5 Pd (1 at 2.80, 2 at 2.87 and 2 at 2.89 Å), 6 In at 3.17 to 3.37 Å and 2 Pr at 3.57 and 3.60 Å", "In11": "4 Pd (3 at 2.82 and 1 at 3.15 Å), 6 In at 2.99 to 3.24 Å and 1 Pr at 3.42 Å"}, "lowest_mixture_of_other_formulas": [{"formula": "PrPd2In4", "space_group": "Pmc2_1", "share_of_atoms": 0.667, "formation_energy_eV_per_atom": -0.677, "structure_is_from": "the Materials Project"}, {"formula": "PrPd2In7", "space_group": "I4/mmm", "share_of_atoms": 0.191, "formation_energy_eV_per_atom": -0.541, "structure_is_by_analogy": true}, {"formula": "Pd2In3", "space_group": "P-3m1", "share_of_atoms": 0.143, "formation_energy_eV_per_atom": -0.556, "structure_is_from": "the Materials Project"}], "energy_above_that_mixture_meV_per_atom": -5}, "measured": ["Measured at an unlisted temperature: a = 23.038 Å, b = 4.508 Å, c = 17.120 Å and β = 124.54° (Zaremba et al., Zeitschrift für anorganische und allgemeine Chemie 629, 434, 2003; COD 1536978). The relaxed volume is 2.8% larger. In the measured cell, the relaxed fractional coordinates put every atom within 0.10 Å of its measured place.", "Measured: volume 20.92 Å³/atom (diffraction)."], "structure": {"cell": {"a": 23.33, "b": 4.536, "c": 17.3, "beta": 124.67}, "sites": [["Pr", "4i", 0.2707, 0, 0.6752], ["Pr", "4i", 0.3784, 0, 0.1676], ["Pd", "4i", 0.0047, 0, 0.686], ["Pd", "4i", 0.1538, 0, 0.3889], ["Pd", "4i", 0.2504, 0, 0.8852], ["Pd", "4i", 0.365, 0, 0.3947], ["Pd", "4i", 0.4755, 0, 0.8896], ["In", "2a", 0, 0, 0], ["In", "4i", 0.0418, 0, 0.8678], ["In", "4i", 0.1016, 0, 0.4978], ["In", "4i", 0.1153, 0, 0.2052], ["In", "4i", 0.1294, 0, 0.6976], ["In", "4i", 0.2017, 0, 0.0008], ["In", "4i", 0.25, 0, 0.2064], ["In", "4i", 0.2988, 0, 0.4957], ["In", "4i", 0.3842, 0, 0.9476], ["In", "4i", 0.4357, 0, 0.7031], ["In", "4i", 0.491, 0, 0.4073]], "relaxed_in": "r²SCAN", "before_relaxation": {"source": "a measured one from the Crystallography Open Database", "space_group": "C2/m", "cell": {"a": 23.038, "b": 4.508, "c": 17.12, "beta": 124.54}, "sites": [["Pr", "4i", 0.2719, 0, 0.6766], ["Pr", "4i", 0.3783, 0, 0.1664], ["Pd", "4i", 0.0056, 0, 0.6883], ["Pd", "4i", 0.1534, 0, 0.3858], ["Pd", "4i", 0.2515, 0, 0.8865], ["Pd", "4i", 0.3631, 0, 0.3933], ["Pd", "4i", 0.4747, 0, 0.8863], ["In", "2a", 0, 0, 0], ["In", "4i", 0.0416, 0, 0.8717], ["In", "4i", 0.1017, 0, 0.4972], ["In", "4i", 0.1131, 0, 0.1986], ["In", "4i", 0.1306, 0, 0.699], ["In", "4i", 0.2007, 0, 0.0003], ["In", "4i", 0.2479, 0, 0.2043], ["In", "4i", 0.2991, 0, 0.496], ["In", "4i", 0.3885, 0, 0.9505], ["In", "4i", 0.4358, 0, 0.7027], ["In", "4i", 0.4902, 0, 0.4065]]}}, "notes_on_the_results": {"notes": ["The relaxed crystal is itself among the listed phases, one from the Materials Project, and the Materials Project or the COD lists a sample in its space group.", "No lower state came from starting with parallel spins."]}, "run_times": {"relaxation_and_ground_state": ["The learned potential PET-OMat, first guess at the structure, which DFT may not use (35 atoms): 11 s on 4 vCPUs (Intel Xeon).", "Our DFT code, r²SCAN single point, 5 runs (35 atoms): from 17 s (12 k-points, spin-polarised) to 51 s (54 k-points, spin-polarised, light settings) on 16 vCPUs, summing to 2.9 min.", "Our DFT code, r²SCAN relaxation, 2 runs (35 atoms): 45 s (54 k-points, 5 steps) and 46 s (135 k-points, 4 steps) on 16 vCPUs (AMD EPYC).", "Our DFT code, r²SCAN single point with band energies (35 atoms, 81 k-points, bands at 114 k-points): 74 s on 16 vCPUs (AMD EPYC).", "Together these used 90 vCPU-minutes."]}}